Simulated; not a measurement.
{"film": "amorphous In–Ga–Zn oxide (In:Ga:Zn = 3:2:1)", "defect": "an oxygen vacancy", "method": "Plane-wave PAW DFT in VASP 6.6.1, with the potentials In_d, Ga_d_GW, Zn, O and H, at 450 eV, in a periodic amorphous cell of about 72 metal atoms, made self-consistent at the one k-point (¼, ¼, ¼). Each run begins with a rough one in PBEsol, which in a charged cell gives a BRMIX warning, as it starts from neutral atoms. Every run is a single point at a structure that r²SCAN relaxed in our DFT code, in a cell that a learned potential had quenched. A defect's structure is a minimum from a search about one site. It needn't be the lowest there, nor its charge the stable one. The cell has one defect for about 100 O, and a uniform background cancels any charge. Its O are matched to the perfect film's by the least movement, which also names any vacant site, and a distance from the defect is from the nearest of that site and its H. r²SCAN and LAK are meta-GGAs, and HSE06 is a screened hybrid. A quadrupole coupling, as NMR sees it, is C_Q = eQV_zz/h, where V_zz is the largest principal value in size of the electric field gradient at the nucleus, with the atoms at rest and no spin. η is that tensor's asymmetry, from 0 to 1, and near 1 the sign of C_Q means little. Q is 2.85783 for ²H, −25.58 for ¹⁷O, 772 for ¹¹⁵In, 107 for ⁷¹Ga and 122 for ⁶⁷Zn, in mb (Pyykkö, Mol. Phys. 116, 1328, 2018), the last good to 8%. The cores are frozen, so their polarisation is left out. The atoms described are any H, any hydroxyl's O, the nearest metal to any H on metal and, where electrons are trapped, the nearby metal or pair of metals whose spheres gain most s electrons in r²SCAN. Beside an H, those must also match the metals that hold the electrons in our DFT code. If that leaves no O or no metal, the most changed one is added, which is that within 4 Å whose 1s level the defect moves most, up or down. In, Ga and Zn count as bonded to O within 2.65, 2.35 and 2.5 Å, and to H within 2.45, 2.2 and 2.25, and H to O within 1.3.", "film's_making": "The film is modelled by 8 cubic, periodic and stoichiometric cells of 174 atoms, with no surface and no hydrogen of their own. A learned potential cooled each from a melt, at 10 K/ps from 1,900 to 700 K, at no pressure. r²SCAN relaxed the cells to zero pressure, though a cube keeps a shear stress of about 1 GPa, and aged them: it put a vacancy (neutral, and +2) or a proton at each O, or a hydride beside each metal atom, relaxed, undid that and relaxed again, and kept any form that was over 0.04 eV lower with no O–O or metal–metal bond. A wider search can still find lower ones. A sputtered or ALD film isn't made so, and its structure may differ.", "known_errors": "Against PySCF's r²SCAN with all electrons in 11 small molecules, the gradients at In, Ga and Zn were on average 10 to 12% too small with the usual potentials, and 2 to 4% with semicore ones, which free the next s and p shells. With either they were about 4% too small at O, and 3% too large at H. In four cells of amorphous InGaZnO₄, semicore potentials raised In's by 10%, Ga's by 9% and Zn's by 4%. No value here is corrected for that. In five defects' cells with the usual potentials, a cutoff of 600 eV or four k-points moved an element's in r²SCAN by under 1% on average. No larger cell was tried, and no second code has repeated a film.", "lab_check": "Against seven measured couplings of Zn, Ga and O in crystalline oxides and hydroxides, r²SCAN's median miss was 20%, which misses our bar of 15%, LAK's 20% and HSE06's 18%. r²SCAN's were 20 to 26% too small at three Ga, 43% at the one Zn, and up to 17% too large at three O. With semicore potentials, which we tried afterwards, its median miss was 18%. We found none at In or H, or in a film.", "series": "Quadrupole couplings: oxygen vacancies in amorphous In–Ga–Zn oxide (In:Ga:Zn = 3:2:1)", "cell": {"name": "cell 5, site 110", "atoms_with_no_defect": "In36 Ga24 Zn12 O102", "side_Å": 12.98, "film's_density_g/cm³": 6.15}, "charge": "+2", "metals_about_the_vacant_site_in_the_perfect_film": "InGaZn", "atoms_within_4_Å_of_the_defect_or_described_below,_by_their_numbers_in_this_cell,_xyz_in_Å": "the vacant site: 0.00 0.00 0.00; In 25: -1.34 -1.49 -1.01; O 86: -0.42 2.38 0.43; Ga 58: 0.82 2.20 -0.87; Zn 63: -1.12 1.38 2.02; Zn 64: 1.89 -1.82 0.80; O 72: -0.14 -2.82 0.13; O 107: 1.94 -1.70 -1.21; O 157: 2.42 1.45 -0.35; O 81: -2.44 0.22 -1.46; O 144: -1.58 -0.39 2.59; O 95: 0.99 -1.76 2.55; O 124: -0.54 -1.05 -3.05; O 127: 1.61 1.26 2.60; O 150: 0.00 2.28 -2.53; In 22: -1.21 -2.42 2.17; O 100: -2.80 -2.21 0.62; Zn 69: 3.20 1.01 1.52; In 8: 3.54 -0.25 -1.16; O 78: -2.92 2.08 1.44; O 153: 3.63 -0.91 1.00; Ga 50: 1.37 -0.25 3.62; O 126: 2.58 0.29 -3.00", "nuclei": [{"nucleus": "¹⁷O of atom 86", "is": "the most changed O within 4 Å", "neighbours_(and_how_many_O_each_metal_has)": "Ga at 1.81 Å (4 O), Zn at 2.00 Å (4 O), In at 2.08 Å (5 O)", "from_the_defect_Å": 2.46, "in_the_perfect_film": "Ga at 1.86 Å (4 O), Zn at 1.99 Å (4 O), In at 2.04 Å (4 O)", "moved_from_there_Å": 0.34, "in_the_perfect_film_in_r²SCAN": {"C_Q_MHz": 3.91, "η": 0.84}, "C_Q_MHz": {"r²SCAN": 5.17, "LAK": 4.74, "HSE06": 5.44}, "η": {"r²SCAN": 0.29, "LAK": 0.31, "HSE06": 0.3}}, {"nucleus": "¹¹⁵In of atom 25", "is": "the most changed metal within 4 Å", "neighbours": "O at 2.08, 2.12, 2.12, 2.23 and 2.31 Å; nearest metal Ga at 3.03 Å", "from_the_defect_Å": 2.24, "in_the_perfect_film": "O at 2.09, 2.14, 2.19, 2.26, 2.33 and 2.36 Å; nearest metal Ga at 3.09 Å", "moved_from_there_Å": 0.2, "in_the_perfect_film_in_r²SCAN": {"C_Q_MHz": -210, "η": 0.74}, "C_Q_MHz": {"r²SCAN": -249, "LAK": -246, "HSE06": -266}, "η": {"r²SCAN": 0.41, "LAK": 0.4, "HSE06": 0.43}}], "other_atoms_within_4_Å": {"columns": "the atom (and its neighbours), its distance from the defect in Å, C_Q in MHz in the perfect film in r²SCAN, the same here in r²SCAN, LAK and HSE06, and η here in r²SCAN", "rows": ["Ga 58 (4 O) 2.51 12.9 27.4 27.5 28.8 0.23", "Zn 63 (4 O) 2.69 -26.3 -17.7 -18.0 -18.7 0.48", "Zn 64 (5 O) 2.74 22.2 25.8 26.2 25.8 0.48", "O 72 (In3GaZn) 2.83 3.08 -4.11 -3.97 -4.25 0.51", "O 107 (In3Zn) 2.85 3.09 3.21 2.96 3.43 0.16", "O 157 (In2GaZn) 2.85 -2.88 -3.98 -3.76 -4.10 0.36", "O 81 (In2Ga, was In3Ga) 2.85 -2.04 2.96 2.76 3.08 0.60", "O 144 (InGaZn) 3.06 5.42 5.73 5.42 5.92 0.49", "O 95 (In2GaZn) 3.26 -2.56 -2.26 -2.13 -2.37 0.62", "O 124 (In4) 3.27 1.31 1.71 1.52 1.92 0.72", "O 127 (InGaZn) 3.31 4.47 4.38 4.09 4.60 0.64", "O 150 (In2Ga) 3.41 5.34 5.77 5.33 6.05 0.43", "In 22 (7 O, was 6 O) 3.46 -156 136 134 142 0.45", "O 100 (In3Zn) 3.62 3.55 3.74 3.43 4.00 0.56", "Zn 69 (4 O) 3.68 -18.5 -20.1 -20.4 -20.8 0.94", "In 8 (6 O) 3.73 -56 58 59 60 0.94", "O 78 (In2GaZn, was InGaZn) 3.86 -4.54 -3.80 -3.66 -3.94 0.55", "O 153 (In2Zn2) 3.87 -3.49 -3.10 -2.93 -3.32 0.34", "Ga 50 (4 O) 3.88 -10.6 -10.9 -10.9 -11.6 0.86", "O 126 (In2Ga) 3.97 3.67 3.85 3.54 4.04 0.28"]}, "run_times": ["r²SCAN ground state, with core levels and field gradients, in VASP, 2 runs (173 to 174 atoms): 596 to 736 s each on 16 vCPUs (Intel Xeon).", "LAK ground state, with core levels and field gradients, in VASP (173 atoms): 724 s on 16 vCPUs (Intel Xeon).", "HSE06 ground state, with core levels and field gradients, in VASP (173 atoms): 3,264 s on 16 vCPUs (AMD EPYC)."]}